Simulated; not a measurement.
{"formula": "CaGeSiO5", "space_group": "C2/c", "property": "point defect", "of": {"defect": "O vacancy", "site": ["O", "8f", 0.1887, 0.433, 0.9148]}, "method": {"name": "DD-RSH-CAM supercell at one k-point, with the atoms held where r²SCAN left them after a search in PBEsol, and corrected for its size", "program": "VASP 6.6.1, with our DFT code for the band gap and the permittivities, and pydefect 0.10.1 for the correction", "known_error": "Seven anion vacancies' levels were 0.2 eV from measured ones on average."}, "notes": ["The remaining notes are on the crystal's structure and ground state.", "The gap in r²SCAN is typically 20 to 30% too narrow, by our tests."], "caution": "Some of these results are doubtful; see the notes after them.", "structure": {"cell": {"a": 6.483, "b": 8.606, "c": 6.767, "beta": 113.52}, "sites": [["Ca", "4e", 0, 0.3326, 0.25], ["Ge", "4a", 0, 0, 0], ["Si", "4e", 0, 0.6843, 0.25], ["O", "4e", 0, 0.0714, 0.25], ["O", "8f", 0.1014, 0.2063, 0.6121], ["O", "8f", 0.1887, 0.433, 0.9148]], "relaxed_in": "r²SCAN", "starting_structure": "a calculated one from the Open Quantum Materials Database"}, "values": {"host_band_gap_eV": 7.69, "stable_charges": [2, 0, -1, -2], "transition_levels": [{"charges": "+2/0", "above_valence_band_eV": 5.19, "below_conduction_band_eV": 2.49}, {"charges": "0/-1", "above_valence_band_eV": 6.83, "below_conduction_band_eV": 0.86}, {"charges": "-1/-2", "above_valence_band_eV": 7.07, "below_conduction_band_eV": 0.61}]}, "ground_state": {"method": "r²SCAN", "program": "our DFT code", "energy_above_hull_meV_per_atom": 0, "magnetic_order": "none"}, "notes_on_the_results": {"notes": ["Charges from +2 to −2 were calculated, in a supercell of 80 atoms whose images lie 9.6 Å apart. There, at one mean-value k-point, away from Γ, VASP relaxed 16 defect structures with PBEsol, and then, with r²SCAN, the best at each charge that the defect held. A relaxation stops, often at its first step in the second functional, once it is predicted to gain under 4 meV more in the first or 8 meV in the second, and that gain is counted. One that runs out of steps may have up to 50 meV left. The size correction (after Kumagai and Oba) uses a static permittivity of 9.5 to 11.9 by axis. Of three sites it is on the one that is lowest at a charge of +2, by 0.56 and 1.69 eV in PBEsol. Its other charges were started only there, and on another site its levels may differ.", "VASP then ran DD-RSH-CAM on five of the defect's structures and on the perfect cell, with the atoms held. Those are the states that were stable in r²SCAN or might become so, and the hybrid hasn't tested any other charge. The valence-band top is the perfect cell's highest level, moved by r²SCAN's step from its k-point to the true top, and the gap of 7.7 eV is DD-RSH-CAM's by our DFT code. DD-RSH-CAM's share of exact exchange falls from 100% at short range to 31% at long range, which is the inverse of the crystal's electronic permittivity, and is half way between at 0.3 Å.", "As the Fermi level rises through the gap, the defect's charge goes from +2 to 0, then −1, then −2. (+2/0) lies 5.19 eV above the valence-band top and 2.49 eV below the conduction-band bottom. It takes more than one electron at once (negative U), and there the charge +1 lies 0.49 eV higher. (0/−1) lies 6.83 eV above the valence-band top and 0.86 eV below the conduction-band bottom. (−1/−2) lies 7.07 eV above the valence-band top and 0.61 eV below the conduction-band bottom.", "Counting from the valence-band top, the study from r²SCAN's energies, in HSE06's gap of 5.7 eV, has (+2/0) at 3.66 eV; (0/−1) at 5.32 eV; (−1/−2) at 5.49 eV. That puts (+2/0) 2.06 eV, (0/−1) 0.40 eV and (−1/−2) 0.24 eV below HSE06's conduction-band bottom.", "At a charge of +2, its nearest Si (at first 1.63 Å away) moves about 0.95 Å outwards, and its nearest Ge (at first 1.95 Å away) moves about 0.35 Å outwards. At a charge of 0, its nearest Si (at first 1.63 Å away) moves about 0.85 Å outwards, and its nearest Ge (at first 1.95 Å away) moves about 0.7 Å inwards. At a charge of −1, with one unpaired electron and 43% of the atoms' spin on one Ge, its nearest Si (at first 1.63 Å away) moves about 0.85 Å outwards, and its nearest Ge (at first 1.95 Å away) moves about 0.7 Å inwards. At a charge of −2, its nearest Si (at first 1.63 Å away) moves about 0.1 Å inwards, and its nearest Ge (at first 1.95 Å away) moves about 0.25 Å inwards.", "At a charge of −1, DD-RSH-CAM leaves a force of 0.9 eV/Å, net of any in the perfect cell, on an atom, so that state might gain up to some tenths of an eV by relaxing.", "In the study in r²SCAN, the last electron at a charge of −1 and −2 is bound hardly more deeply, if at all, than one that traps itself in the perfect crystal, which gains 0.30 eV with its self-interaction avoided. So it may belong or pass to the host, and those charges may not be stable. In our tests on nine oxides of Zn, Cd or main-group metals, DD-RSH-CAM's gap was always wider than the measured one, by 0.7 eV on average. So this gap may be too wide, and levels may lie nearer one edge or both than is given."]}, "run_times": {"this_property": ["Our DFT code, r²SCAN DFPT permittivity and Born charges with their ground state (16 atoms, 63 k-points, further k-points of its own for the field's response): 14 s on 16 vCPUs (AMD EPYC).", "Our DFT code, RPA@r²SCAN dielectric matrix at one q-point with its ground state (16 atoms, 3 k-points, 722 empty bands, 150 eV screening cutoff): 11 s on 16 vCPUs (AMD EPYC).", "Our DFT code, DD-RSH-CAM single point (16 atoms, 30 k-points): 36 s on 16 vCPUs (AMD EPYC).", "Our DFT code, DD-RSH-CAM's screened stand-in single point with band energies (16 atoms, 30 k-points, bands at 1 k-point): 44 s on 16 vCPUs (AMD EPYC).", "Our DFT code, r²SCAN single point (16 atoms, 63 k-points): 8 s on 4 vCPUs (AMD EPYC).", "Our DFT code, HSE06 single point with band energies (16 atoms, 30 k-points, bands at 1 k-point): 46 s on 16 vCPUs (AMD EPYC).", "Our DFT code, r²SCAN single point with band energies (16 atoms, 135 k-points, bands at 4 k-points): 15 s on 4 vCPUs (AMD EPYC).", "Our DFT code, r²SCAN DFPT Γ-point phonons, permittivity and Born charges with their ground state (16 atoms, 63 k-points, further k-points of its own for the field's response): 18 s on 16 vCPUs (AMD EPYC).", "pydefect, finite-size charge corrections, 20 runs: 2 to 3 s each on 4 vCPUs (AMD EPYC), summing to 45 s.", "Its runs, timed or not, include those on the perfect crystal, and the semilocal search for the defect's structures."]}}